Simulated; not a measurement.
{"formula": "C8H8ClCuN2", "space_group": "P-1", "property": "band gap", "method": {"name": "HSE06, without phonons or spin–orbit coupling, but for the values that name the coupling", "program": "dft", "known_error": "In our tests on crystals of molecules or rare-gas atoms, HSE06's gap was 2 to 4.6 eV narrower than our G₀W₀'s and 3.8 narrower than one measured band gap, though 0.3 above one edge of absorption."}, "notes": ["HSE06's band edges were sought on its k-mesh, at points where the ground state's bands lie at or near their edges, and where its own levels pointed to a narrower gap. So a place that symmetry doesn't fix is usually taken from those bands, and is only rough.", "Coordinates of k are in the reciprocal axes of the conventional cell.", "The remaining notes are on the crystal's structure and ground state.", "r²SCAN binds monovalent Cu in halides too weakly against divalent Cu and the metal, by 0.3 to 0.5 eV for each Cu atom in our tests against measurement. So it makes the real CuCl, CuBr and CuI unstable, and halides with less Cu too stable."], "structure": {"cell": {"a": 6.979, "b": 7.355, "c": 9.464, "alpha": 113.62, "beta": 97.05, "gamma": 102.53}, "sites": [["N", "2i", 0.1234, 0.2431, 0.9916], ["N", "2i", 0.2061, 0.4817, 0.9058], ["H", "2i", 0.0664, 0.0543, 0.6374], ["H", "2i", 0.0832, 0.7751, 0.3528], ["H", "2i", 0.1517, 0.9703, 0.287], ["H", "2i", 0.2067, 0.5516, 0.8314], ["H", "2i", 0.291, 0.3476, 0.315], ["H", "2i", 0.3857, 0.0358, 0.6039], ["H", "2i", 0.4809, 0.8868, 0.1174], ["H", "2i", 0.479, 0.2997, 0.5055], ["Cu", "1a", 0, 0, 0], ["Cu", "1g", 0, 0.5, 0.5], ["C", "2i", 0.0254, 0.8592, 0.2932], ["C", "2i", 0.0982, 0.286, 0.8676], ["C", "2i", 0.256, 0.4213, 0.1163], ["C", "2i", 0.3091, 0.5735, 0.0623], ["C", "2i", 0.3329, 0.4638, 0.2725], ["C", "2i", 0.4395, 0.7703, 0.1598], ["C", "2i", 0.4626, 0.6609, 0.3711], ["C", "2i", 0.4852, 0.1889, 0.6843], ["Cl", "2i", 0.1965, 0.7426, 0.7069]], "relaxed_in": "r²SCAN+rVV10", "starting_structure": "a measured one from the Crystallography Open Database"}, "values": {"band_gap_eV": 4.35, "gap_type": "indirect", "valence_top_at": "zone-boundary point k = (0.5, −0.5, 0.5)", "conduction_bottom_at": "near k = (−0.57, 0.27, 0.1)", "least_direct_gap_eV": 4.42, "least_direct_gap_at": "zone-boundary point k = (0.5, 0, 0)", "band_gap_with_spin_orbit_eV": 4.33}, "ground_state": {"method": "r²SCAN+rVV10", "program": "dft", "energy_above_hull_meV_per_atom": 170, "band_gap_eV": 3.08, "magnetic_order": "none"}, "notes_on_the_results": {"notes": ["The gap with spin–orbit coupling is HSE06's, less the 0.02 eV that the coupling takes from the gap in r²SCAN on this structure.", "The remaining notes are on the crystal's structure and ground state.", "Its volume ends 7% smaller than in the measured structure from which it began. The calculation leaves out thermal and zero-point expansion."]}, "run_times": {"this_property": ["HSE06 single point with band energies (40 atoms, 18 k-points, bands at 7 k-points): 27 s on 16 vCPUs (AMD EPYC).", "r²SCAN single point, 2 runs (40 atoms): 7 s (24 k-points) and 16 s (100 k-points) on 16 vCPUs (AMD EPYC).", "r²SCAN single point with band energies, 3 runs (40 atoms, 24 k-points): from 9 s (bands at 15 k-points) to 17 s (bands at 82 k-points) on 16 vCPUs (AMD EPYC), summing to 42 s.", "r²SCAN+SOC single point with band energies (40 atoms, 24 k-points, with a search for the band edges over many further k-points): 27 s on 16 vCPUs (AMD EPYC).", "Together these used 32 vCPU-minutes.", "Of these, the runs added for a study of the band edges with spin–orbit coupling (methods run: r²SCAN, r²SCAN+SOC) used 25 vCPU-minutes.", "A calculation may also rest on runs that weren't added for it."]}}